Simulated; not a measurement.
{"formula": "Mg2GaAl3", "space_group": "R-3m", "property": "relaxed structure and formation energy", "method": {"name": "r²SCAN", "program": "dft", "known_error": "On alloys and other crystals with few anions or none in our tests, it missed measured formation enthalpies by 0.05 eV per atom and volumes by 1.5% on average. Its competing phases and elements may have used any of our builds. Put on one zero, their energies agreed within 0.13 meV per atom in nine of ten, but about one magnetic run in fifty ended in another state."}, "notes": ["A learned potential took the relaxation's first steps, and DFT finished it. No distortion of lower symmetry was looked for, except any that an order of spins or orbitals brings, so the crystal may be unstable against one.", "The hull is built from a list of measured and predicted phases of these elements, in the same method. Most of those were relaxed by a learned potential and then loosely by DFT, which in a few left the potential's cell as it was.", "The states at the Fermi level are averaged over about 0.1 eV.", "The formation energy is relative to hcp Mg, α-Ga and fcc Al.", "Our list of phases has no other structure of this formula, so none was compared."], "values": {"formation_energy_eV_per_atom": -0.03, "energy_above_hull_meV_per_atom": 47, "cohesive_energy_eV_per_atom": 2.87, "band_gap_eV": 0.0, "states_at_fermi_level_per_eV_per_atom": 0.33, "unenhanced_sommerfeld_coefficient_mJ_per_K2_per_mol_of_atoms": 0.77, "density_g_per_cm3": 3.03, "volume_Å3_per_atom": 18.22, "magnetic_order": "none", "dimensions_of_bonding": 3, "is_polar": false, "nearest_neighbours_Å": {"Ga–Al": 2.67, "Mg–Al": 3.14}, "neighbours": {"Mg": "9 Al at 3.14 Å, 3 Ga at 3.17 Å and 4 Mg (1 at 3.21 and 3 at 3.31 Å)", "Ga": "6 Al at 2.67 Å and 6 Mg at 3.17 Å [icosahedron]", "Al": "2 Ga at 2.67 Å, 4 Al at 2.70 Å and 6 Mg at 3.14 Å [icosahedron]"}, "lowest_mixture_of_other_formulas": [{"formula": "Mg2Ga", "space_group": "P-62c", "share_of_atoms": 0.5, "formation_energy_eV_per_atom": -0.154, "structure_is_from": "the Materials Project"}, {"formula": "Al", "share_of_atoms": 0.5}], "energy_above_that_mixture_meV_per_atom": 47}, "structure": {"cell": {"a": 5.398, "c": 13.001}, "sites": [["Mg", "6c", 0, 0, 0.3765], ["Ga", "3a", 0, 0, 0], ["Al", "9d", 0.5, 0, 0.5]], "relaxed_in": "r²SCAN", "before_relaxation": {"source": "a calculated one from the Alexandria database", "space_group": "C2/m", "cell": {"a": 9.282, "b": 5.46, "c": 5.439, "beta": 125.14}, "sites": [["Mg", "4i", 0.3758, 0, 0.1278], ["Ga", "2a", 0, 0, 0], ["Al", "2c", 0, 0, 0.5], ["Al", "4f", 0.25, 0.25, 0.5]]}}, "notes_on_the_results": {"notes": ["The crystal's relaxation began in space group C2/m with 6 atoms in the primitive cell, and ended within 0.03 Å of the higher symmetry of space group R-3m.", "No moments survive from a start with parallel spins."]}, "run_times": {"relaxation_and_ground_state": ["The learned potential PET-MAD, first guess at the structure, which DFT may not use (6 atoms): 14 s on 4 vCPUs (AMD EPYC).", "r²SCAN single point, 3 runs (6 atoms): from 8 s (75 k-points, spin-polarised) to 11 s (300 k-points, spin-polarised, light settings) on 4 vCPUs (AMD EPYC), summing to 27 s.", "r²SCAN relaxation, 2 runs (6 atoms, 6 steps): 8 s (7×7×7 k-mesh) and 12 s (9×9×9 k-mesh) on 16 vCPUs (AMD EPYC).", "r²SCAN single point with band energies (6 atoms, 432 k-points, bands at 189 k-points): 11 s on 4 vCPUs (AMD EPYC).", "Together these used 8.8 vCPU-minutes."]}}